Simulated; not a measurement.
{"material": "Pd(001) on SiO₂(0001) (quartz structure)", "family": "metal films on oxides and halides", "design": {"metal": "Pd(001)", "substrate": "SiO2(0001)"}, "interface": "Pd(001) on SiO₂(0001) (quartz structure)", "metal_structure": "fcc", "model": "A clean film on a clean face, at 0 K. It is strained to a common cell with at least six of its atoms to a layer, and never to a smaller one or a multiple of that, even where the two lattices match, so it usually meets the face at many different sites. The work of adhesion is the work to part them, or twice the metal's surface energy if that is less. The contact angle follows from it by the Young–Dupré equation.", "method": "r²SCAN+rVV10 with PAW at 450 eV, in the DFT code. The learned potential PET-MAD searched for the face's reconstruction and the film's placing, and DFT relaxed the lowest that it found, with the ceramic's lower half held and the film's outer layers rigid. There is no dipole correction. Each material's crystal and surface energy, and an insulator's band edges, were calculated once beforehand, and aren't among this design's timed runs.", "check_against_measurements": {"summary": "The work of adhesion was compared with published wetting, mostly read at second hand (Harding 1970, Ogino 1973, Li 1992, Gladkikh 2015, and others). Nearly all is of liquid drops, whose works were divided by 0.78, the median ratio of the liquids' measured tensions to the calculated surface energies. On 46 pairs, changes were 0.73 J/m² off, against 0.84 for predicting none, but changes of substrate alone were no better than predicting none, and Fe, Co and Ni on silica came out about 1 J/m² too low. So the least change is supported only for a change of metal. A single contact angle, fitted to all pairs, does better, at 0.60. Pairs that reacted in the laboratory were left out, though some are allowed here, such as Ti on MgO. The angle was not scored, and the height and the barrier are unchecked. Three pairs that were found later, on Y₂O₃ and BaTiO₃, were missed by 0.4 to 0.6 J/m², and leave those figures nearly as they are. Only 16 of the listed crystals were compared, so the rest are unchecked, as are films of Sb, Bi and compounds.", "properties": {"work of adhesion": {"bar": "missed, with an error in a change of 0.73 J/m² where at most 0.45 was allowed, and 73% of signs right where 80% were needed", "least_change_taken_as_resolved": "0.8 J/m²"}}, "failed": {"a work of adhesion's change between two substrates": "an error in a change of 0.68 J/m², against a bar of 0.45 and 0.60 for predicting no change"}}, "known_limit": "The work to part is the strained film's, while the metal's surface energy is the unstrained one. The contact angle, the cap on the work of adhesion and any interface energy therefore mix the two, and may be biased where the strain changes the film's area by over 5%, as it does in this cell. The size of that bias wasn't calculated.", "work_of_adhesion_J_per_m2": 0.41, "work_to_part_J_per_m2": 0.41, "work_to_part_before_sides_relax_J_per_m2": 0.42, "work_to_part_by_PET_MAD_J_per_m2": 0.17, "given_back_as_sides_relax_J_per_m2": {"film": 0.0, "ceramic": 0.0}, "contact_angle_degrees": 143, "metal_surface_energy_J_per_m2": 2.1, "ceramic_surface_energy_mean_of_both_faces_J_per_m2": 0.79, "first_layer_above_highest_ceramic_atom_angstrom": 2.88, "first_layer_to_nearest_ceramic_atom": {"Pd–O": {"least_angstrom": 2.87, "mean_angstrom": 3.17, "film_atoms": 15, "film_atoms_near_the_least": 9, "near_means_within_angstrom": 0.35}, "Pd–Si": {"least_angstrom": 3.58, "mean_angstrom": 3.79, "film_atoms": 15, "film_atoms_near_the_least": 13, "near_means_within_angstrom": 0.35}}, "in_the_top_angstrom_of_a_cell_of_the_bare_face": "3 O and 2 Si", "area_angstrom2": 102.8, "film_principal_strains": [-0.0301, -0.0667], "angle_as_laid_between_film_shortest_in_plane_bond_and_face_shortest_repeat_degrees": 12.2, "k_mesh": [3, 2, 1], "electron_barrier_with_HSE06_edges_eV": 2.75, "ceramic_HSE06_gap_on_its_mesh_eV": 7.9, "barrier_range_over_the_middle_atoms_eV": 0.11, "barrier_definition": "The bulk's HSE06 conduction edge, lined up on the electrostatic potential at the slab's middle atoms, less the slab's r²SCAN+rVV10 Fermi level. The range is the span of those atoms' line-ups. That span is between single sites of a thin, relaxed slab, and isn't the mean's error. In 173 test designs the innermost atoms alone moved the mean by at most about 0.25 eV.", "bulk_HSE06_and_r2SCAN_edges_seconds_on_16_CPUs": 21, "structure_relaxed_by_PET_MAD": {"cell_angstrom": [[-7.309, 4.22, 0.0], [-2.436, -12.66, 0.0], [0.0, 0.0, 33.632]], "elements": ["O", "O", "O", "O", "O", "Si", "Si", "Si", "Si", "Si", "O", "O", "O", "O", "O", "O", "O", "O", "O", "O", "Si", "Si", "Si", "Si", "Si", "O", "O", "O", "O", "O", "O", "O", "O", "O", "O", "Si", "Si", "Si", "Si", "Si", "O", "O", "O", "O", "O", "O", "O", "O", "O", "O", "Si", "Si", "Si", "Si", "Si", "O", "O", "O", "O", "O", "O", "O", "O", "O", "O", "Si", "Si", "Si", "Si", "Si", "O", "O", "O", "O", "O", "O", "O", "O", "O", "O", "Si", "Si", "Si", "Si", "Si", "O", "O", "O", "O", "O", "O", "O", "O", "O", "O", "Si", "Si", "Si", "Si", "Si", "O", "O", "O", "O", "O", "O", "O", "O", "O", "O", "Si", "Si", "Si", "Si", "Si", "O", "O", "O", "O", "O", "O", "O", "O", "O", "O", "Si", "Si", "Si", "Si", "Si", "O", "O", "O", "O", "O", "Pd", "Pd", "Pd", "Pd", "Pd", "Pd", "Pd", "Pd", "Pd", "Pd", "Pd", "Pd", "Pd", "Pd", "Pd", "Pd", "Pd", "Pd", "Pd", "Pd", "Pd", "Pd", "Pd", "Pd", "Pd", "Pd", "Pd", "Pd", "Pd", "Pd", "Pd", "Pd", "Pd", "Pd", "Pd", "Pd", "Pd", "Pd", "Pd", "Pd", "Pd", "Pd", "Pd", "Pd", "Pd", "Pd", "Pd", "Pd", "Pd", "Pd", "Pd", "Pd", "Pd", "Pd", "Pd", "Pd", "Pd", "Pd", "Pd", "Pd"], "positions_angstrom": [[-5.462, -10.373, 5.584], [-3.026, -6.153, 5.584], [-7.899, -6.153, 5.584], [-0.59, -1.933, 5.584], [-5.462, -1.933, 5.584], [-6.052, -8.987, 6.124], [-3.616, -4.767, 6.124], [-8.488, -4.767, 6.124], [-1.179, -0.547, 6.124], [-6.052, -0.547, 6.124], [-2.652, -11.983, 5.731], [-7.525, -3.543, 5.731], [-5.089, -7.763, 5.731], [-5.089, 0.677, 5.731], [-2.652, -3.543, 5.731], [-7.515, -8.72, 5.5], [-5.078, -4.5, 5.5], [-2.642, -8.72, 5.5], [-2.642, -0.28, 5.5], [-7.515, -0.28, 5.5], [-8.427, -7.563, 6.151], [-5.991, -3.343, 6.151], [-3.554, -7.563, 6.151], [-3.554, 0.877, 6.151], [-1.118, -3.343, 6.151], [-8.633, -4.883, 7.738], [-6.196, -0.663, 7.738], [-3.76, -4.883, 7.738], [-6.196, -9.103, 7.738], [-1.324, -0.663, 7.738], [-8.295, -7.615, 7.778], [-5.859, -3.395, 7.778], [-3.422, -7.615, 7.778], [-3.422, 0.825, 7.778], [-0.986, -3.395, 7.778], [-7.375, -8.571, 8.711], [-4.939, -4.352, 8.711], [-2.503, -8.571, 8.711], [-2.503, -0.132, 8.711], [-7.375, -0.132, 8.711], [-3.466, -9.734, 9.27], [-8.338, -1.294, 9.27], [-5.902, -5.514, 9.27], [-5.902, 2.926, 9.27], [-3.466, -1.294, 9.27], [-6.67, -7.883, 9.984], [-4.233, -3.663, 9.984], [-1.797, -7.883, 9.984], [-1.797, 0.557, 9.984], [-6.67, 0.557, 9.984], [-6.011, -6.518, 10.525], [-3.574, -2.298, 10.525], [-8.447, -2.298, 10.525], [-3.574, -10.738, 10.525], [-6.011, 1.922, 10.525], [-9.405, -6.737, 11.128], [-6.968, -2.517, 11.128], [-4.532, -6.737, 11.128], [-4.532, 1.703, 11.128], [-2.095, -2.517, 11.128], [-6.96, -5.953, 11.708], [-4.524, -1.733, 11.708], [-2.087, -5.953, 11.708], [-4.524, -10.173, 11.708], [-6.96, 2.487, 11.708], [-8.44, -6.179, 12.306], [-6.004, -1.959, 12.306], [-3.567, -6.179, 12.306], [-6.004, -10.398, 12.306], [-1.131, -1.959, 12.306], [-8.935, -4.779, 12.945], [-6.509, -0.566, 12.954], [-4.071, -4.784, 12.946], [-6.494, -8.997, 12.945], [-1.622, -0.557, 12.944], [-8.424, -7.294, 13.489], [-5.991, -3.077, 13.488], [-3.553, -7.295, 13.488], [-3.554, 1.143, 13.487], [-1.124, -3.077, 13.486], [-7.484, -8.449, 14.096], [-5.056, -4.234, 14.099], [-2.615, -8.451, 14.096], [-2.613, -0.01, 14.095], [-7.498, -0.012, 14.102], [-3.462, -9.701, 14.667], [-8.356, -1.249, 14.686], [-5.909, -5.474, 14.684], [-5.897, 2.959, 14.657], [-3.456, -1.265, 14.662], [-6.699, -7.844, 15.379], [-4.258, -3.63, 15.372], [-1.829, -7.844, 15.378], [-1.831, 0.598, 15.378], [-6.712, 0.602, 15.378], [-6.172, -6.435, 15.936], [-3.716, -2.223, 15.916], [-1.301, -6.436, 15.934], [-3.73, -10.653, 15.924], [-6.164, 2.009, 15.916], [-2.46, -10.984, 16.893], [-7.331, -2.545, 16.893], [-4.901, -6.757, 16.909], [-4.888, 1.665, 16.871], [-2.439, -2.562, 16.875], [-7.221, -5.687, 16.933], [-4.757, -1.463, 16.91], [-2.342, -5.698, 16.947], [-4.771, -9.886, 16.914], [-7.193, 2.786, 16.912], [-2.351, -11.061, 18.506], [-7.201, -2.622, 18.503], [-4.784, -6.844, 18.521], [-4.779, 1.589, 18.484], [-2.329, -2.633, 18.488], [-3.813, -10.847, 19.171], [-1.339, -6.62, 19.204], [-6.238, -6.612, 19.199], [-6.235, 1.811, 19.156], [-3.785, -2.41, 19.161], [-9.065, -8.264, 18.964], [-6.619, -4.051, 18.952], [-4.201, -8.275, 18.966], [-4.177, 0.169, 18.938], [-1.745, -4.055, 18.962], [-7.188, 2.953, 18.515], [-7.203, -5.492, 18.533], [-4.77, -9.713, 18.516], [-4.742, -1.277, 18.511], [-2.316, -5.502, 18.547], [-6.269, -9.897, 19.06], [-3.808, -5.699, 19.114], [-8.703, -5.674, 19.089], [-1.378, -1.463, 19.062], [-6.237, -1.46, 19.07], [-10.109, 3.023, 21.999], [-7.514, 2.419, 22.016], [-12.212, 6.098, 22.014], [-10.589, 0.488, 22.006], [-8.001, -0.105, 21.999], [-12.715, 3.567, 22.008], [-11.075, -2.044, 21.996], [-8.481, -2.642, 21.956], [-13.183, 1.028, 22.001], [-11.562, -4.576, 21.999], [-8.971, -5.176, 21.971], [-13.675, -1.503, 21.997], [-9.605, 5.547, 21.984], [-9.445, -7.713, 22.007], [-14.159, -4.035, 22.002], [-11.158, 4.557, 24.073], [-8.564, 3.99, 24.078], [-5.963, 3.418, 24.086], [-11.655, 2.026, 24.082], [-9.056, 1.457, 24.086], [-6.456, 0.884, 24.084], [-12.14, -0.508, 24.082], [-9.542, -1.076, 24.078], [-6.952, -1.65, 24.073], [-12.615, -3.042, 24.083], [-10.017, -3.606, 24.067], [-7.432, -4.179, 24.065], [-13.103, -5.573, 24.078], [-10.505, -6.137, 24.074], [-7.91, -6.709, 24.079], [-10.108, 3.003, 26.186], [-7.509, 2.441, 26.186], [-12.219, 6.098, 26.186], [-10.595, 0.471, 26.186], [-7.996, -0.091, 26.186], [-12.707, 3.566, 26.186], [-11.082, -2.061, 26.186], [-8.484, -2.623, 26.186], [-13.194, 1.034, 26.186], [-11.57, -4.593, 26.186], [-8.971, -5.155, 26.186], [-13.681, -1.498, 26.186], [-9.62, 5.535, 26.186], [-9.458, -7.687, 26.186], [-14.168, -4.03, 26.186], [-11.164, 4.55, 28.132], [-8.565, 3.988, 28.132], [-5.966, 3.425, 28.132], [-11.651, 2.019, 28.132], [-9.052, 1.456, 28.132], [-6.453, 0.893, 28.132], [-12.138, -0.513, 28.132], [-9.539, -1.076, 28.132], [-6.94, -1.639, 28.132], [-12.625, -3.045, 28.132], [-10.026, -3.608, 28.132], [-7.428, -4.171, 28.132], [-13.113, -5.577, 28.132], [-10.514, -6.14, 28.132], [-7.915, -6.703, 28.132]]}, "structure_relaxed_by_DFT": {"cell_angstrom": [[-7.309, 4.22, 0.0], [-2.436, -12.66, 0.0], [0.0, 0.0, 33.632]], "elements": ["O", "O", "O", "O", "O", "Si", "Si", "Si", "Si", "Si", "O", "O", "O", "O", "O", "O", "O", "O", "O", "O", "Si", "Si", "Si", "Si", "Si", "O", "O", "O", "O", "O", "O", "O", "O", "O", "O", "Si", "Si", "Si", "Si", "Si", "O", "O", "O", "O", "O", "O", "O", "O", "O", "O", "Si", "Si", "Si", "Si", "Si", "O", "O", "O", "O", "O", "O", "O", "O", "O", "O", "Si", "Si", "Si", "Si", "Si", "O", "O", "O", "O", "O", "O", "O", "O", "O", "O", "Si", "Si", "Si", "Si", "Si", "O", "O", "O", "O", "O", "O", "O", "O", "O", "O", "Si", "Si", "Si", "Si", "Si", "O", "O", "O", "O", "O", "O", "O", "O", "O", "O", "Si", "Si", "Si", "Si", "Si", "O", "O", "O", "O", "O", "O", "O", "O", "O", "O", "Si", "Si", "Si", "Si", "Si", "O", "O", "O", "O", "O", "Pd", "Pd", "Pd", "Pd", "Pd", "Pd", "Pd", "Pd", "Pd", "Pd", "Pd", "Pd", "Pd", "Pd", "Pd", "Pd", "Pd", "Pd", "Pd", "Pd", "Pd", "Pd", "Pd", "Pd", "Pd", "Pd", "Pd", "Pd", "Pd", "Pd", "Pd", "Pd", "Pd", "Pd", "Pd", "Pd", "Pd", "Pd", "Pd", "Pd", "Pd", "Pd", "Pd", "Pd", "Pd", "Pd", "Pd", "Pd", "Pd", "Pd", "Pd", "Pd", "Pd", "Pd", "Pd", "Pd", "Pd", "Pd", "Pd", "Pd"], "positions_angstrom": [[-5.462, -10.373, 5.584], [-3.026, -6.153, 5.584], [-7.899, -6.153, 5.584], [-0.59, -1.933, 5.584], [-5.462, -1.933, 5.584], [-6.052, -8.987, 6.124], [-3.616, -4.767, 6.124], [-8.488, -4.767, 6.124], [-1.179, -0.547, 6.124], [-6.052, -0.547, 6.124], [-2.652, -11.983, 5.731], [-7.525, -3.543, 5.731], [-5.089, -7.763, 5.731], [-5.089, 0.677, 5.731], [-2.652, -3.543, 5.731], [-7.515, -8.72, 5.5], [-5.078, -4.5, 5.5], [-2.642, -8.72, 5.5], [-2.642, -0.28, 5.5], [-7.515, -0.28, 5.5], [-8.427, -7.563, 6.151], [-5.991, -3.343, 6.151], [-3.554, -7.563, 6.151], [-3.554, 0.877, 6.151], [-1.118, -3.343, 6.151], [-8.633, -4.883, 7.738], [-6.196, -0.663, 7.738], [-3.76, -4.883, 7.738], [-6.196, -9.103, 7.738], [-1.324, -0.663, 7.738], [-8.295, -7.615, 7.778], [-5.859, -3.395, 7.778], [-3.422, -7.615, 7.778], [-3.422, 0.825, 7.778], [-0.986, -3.395, 7.778], [-7.375, -8.571, 8.711], [-4.939, -4.352, 8.711], [-2.503, -8.571, 8.711], [-2.503, -0.132, 8.711], [-7.375, -0.132, 8.711], [-3.466, -9.734, 9.27], [-8.338, -1.294, 9.27], [-5.902, -5.514, 9.27], [-5.902, 2.926, 9.27], [-3.466, -1.294, 9.27], [-6.67, -7.883, 9.984], [-4.233, -3.663, 9.984], [-1.797, -7.883, 9.984], [-1.797, 0.557, 9.984], [-6.67, 0.557, 9.984], [-6.011, -6.518, 10.525], [-3.574, -2.298, 10.525], [-8.447, -2.298, 10.525], [-3.574, -10.738, 10.525], [-6.011, 1.922, 10.525], [-9.405, -6.737, 11.128], [-6.968, -2.517, 11.128], [-4.532, -6.737, 11.128], [-4.532, 1.703, 11.128], [-2.095, -2.517, 11.128], [-6.96, -5.953, 11.708], [-4.524, -1.733, 11.708], [-2.087, -5.953, 11.708], [-4.524, -10.173, 11.708], [-6.96, 2.487, 11.708], [-8.44, -6.179, 12.306], [-6.004, -1.959, 12.306], [-3.567, -6.179, 12.306], [-6.004, -10.398, 12.306], [-1.131, -1.959, 12.306], [-8.933, -4.772, 12.93], [-6.503, -0.557, 12.935], [-4.066, -4.776, 12.931], [-6.495, -8.992, 12.931], [-1.623, -0.552, 12.931], [-8.431, -7.3, 13.477], [-5.996, -3.082, 13.477], [-3.559, -7.301, 13.477], [-3.56, 1.137, 13.476], [-1.127, -3.083, 13.475], [-7.491, -8.457, 14.09], [-5.059, -4.24, 14.092], [-2.619, -8.458, 14.09], [-2.619, -0.018, 14.09], [-7.499, -0.019, 14.093], [-3.466, -9.72, 14.625], [-8.352, -1.273, 14.637], [-5.908, -5.496, 14.637], [-5.904, 2.941, 14.62], [-3.464, -1.281, 14.625], [-6.705, -7.852, 15.363], [-4.263, -3.636, 15.358], [-1.832, -7.853, 15.362], [-1.833, 0.59, 15.362], [-6.713, 0.592, 15.362], [-6.169, -6.438, 15.915], [-3.72, -2.223, 15.904], [-1.296, -6.439, 15.913], [-3.727, -10.656, 15.907], [-6.164, 2.005, 15.902], [-2.443, -10.976, 16.847], [-7.316, -2.536, 16.847], [-4.884, -6.754, 16.857], [-4.874, 1.677, 16.83], [-2.431, -2.547, 16.837], [-7.215, -5.674, 16.887], [-4.762, -1.455, 16.876], [-2.34, -5.682, 16.895], [-4.768, -9.879, 16.875], [-7.197, 2.786, 16.874], [-2.334, -11.054, 18.471], [-7.192, -2.614, 18.47], [-4.77, -6.837, 18.481], [-4.763, 1.599, 18.454], [-2.318, -2.621, 18.461], [-3.804, -10.857, 19.108], [-1.345, -6.632, 19.129], [-6.236, -6.627, 19.126], [-6.229, 1.802, 19.098], [-3.784, -2.416, 19.107], [-9.032, -8.258, 18.893], [-6.591, -4.042, 18.884], [-4.167, -8.265, 18.896], [-4.148, 0.178, 18.873], [-1.718, -4.048, 18.889], [-7.178, 2.958, 18.488], [-7.19, -5.483, 18.499], [-4.754, -9.706, 18.489], [-4.736, -1.268, 18.488], [-2.309, -5.492, 18.506], [-6.261, -9.874, 19.007], [-3.811, -5.669, 19.042], [-8.697, -5.651, 19.027], [-1.374, -1.44, 19.013], [-6.241, -1.436, 19.017], [-10.109, 3.027, 22.009], [-7.519, 2.416, 22.018], [-12.219, 6.093, 22.022], [-10.592, 0.495, 22.012], [-8.008, -0.111, 22.0], [-12.716, 3.563, 22.012], [-11.076, -2.036, 22.008], [-8.487, -2.649, 21.982], [-13.191, 1.027, 22.008], [-11.561, -4.568, 22.007], [-8.976, -5.185, 21.985], [-13.68, -1.505, 22.012], [-9.606, 5.556, 21.993], [-9.452, -7.72, 22.014], [-14.163, -4.038, 21.998], [-11.161, 4.556, 24.075], [-8.565, 3.99, 24.081], [-5.964, 3.415, 24.083], [-11.655, 2.025, 24.081], [-9.056, 1.456, 24.084], [-6.459, 0.881, 24.082], [-12.139, -0.509, 24.083], [-9.54, -1.076, 24.08], [-6.95, -1.651, 24.074], [-12.62, -3.042, 24.08], [-10.02, -3.607, 24.073], [-7.433, -4.182, 24.069], [-13.105, -5.574, 24.075], [-10.508, -6.139, 24.075], [-7.914, -6.713, 24.078], [-10.108, 3.001, 26.164], [-7.509, 2.439, 26.164], [-12.22, 6.096, 26.164], [-10.595, 0.469, 26.164], [-7.996, -0.093, 26.164], [-12.707, 3.564, 26.164], [-11.083, -2.063, 26.164], [-8.484, -2.625, 26.164], [-13.194, 1.032, 26.164], [-11.57, -4.595, 26.164], [-8.971, -5.157, 26.164], [-13.681, -1.5, 26.164], [-9.621, 5.533, 26.164], [-9.458, -7.689, 26.164], [-14.169, -4.032, 26.164], [-11.164, 4.548, 28.11], [-8.565, 3.986, 28.11], [-5.966, 3.423, 28.11], [-11.651, 2.017, 28.11], [-9.052, 1.454, 28.11], [-6.454, 0.891, 28.11], [-12.138, -0.515, 28.11], [-9.54, -1.078, 28.11], [-6.941, -1.641, 28.11], [-12.626, -3.047, 28.11], [-10.027, -3.61, 28.11], [-7.428, -4.173, 28.11], [-13.113, -5.579, 28.11], [-10.514, -6.142, 28.11], [-7.915, -6.705, 28.11]]}, "run_times": ["search of a film's placings with PET-MAD (195 atoms): 105 s on 16 vCPUs (AMD EPYC).", "r²SCAN+rVV10 relaxation of a slab, 5 runs (60 to 195 atoms): 49 to 811 s each on 16 vCPUs (AMD EPYC, Intel Xeon).", "r²SCAN+rVV10 levels of a slab (195 atoms): 143 s on 16 vCPUs (AMD EPYC)."]}